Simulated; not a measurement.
{"formula": "TiCoIn", "space_group": "Cmcm", "property": "orbital make-up of the electronic states", "method": {"name": "r²SCAN, with Löwdin's projections of the states", "program": "our DFT code", "known_error": "In our tests on 61 crystals, our DFT code and VASP agreed within 0.05 eV on a centre and 1 point on a share nine times in ten, but another choice of orbitals often changes a share by 10 to 60% of itself, and typically moves a centre by 0.1 eV, or by 0.3 for an early metal's d and 0.7 for a metal's p."}, "notes": ["Our DFT code projects the states on free atoms' orbitals, made orthogonal by Löwdin's method, and our own script averages over energy, so counts and shares are approximate.", "A shell's centre is the mean energy of the middle 80% of its filled states, over all its element's atoms, and its marks are the means around their 10% and 90% points. Its count includes its share of the bonds, so a formally empty shell has one too.", "Energies are from the Fermi level, and states are counted down to −12 eV, or −17 for Ti 3d, In 5s and In 5p. A shell may have gaps between its marks, so its centre is a mean and needn't be a level. Weight in a distant band can pull a mark far out, and the centre too.", "Densities of states are of both spins, and are converged to about 5%, except beside narrow peaks and in dips. Those at the Fermi level are averaged over about 0.1 eV, so beside a steep edge they take in its tail.", "The rest of the states lies in shells that aren't named, such as most elements' outer s, or in no orbital, as between the atoms. Most metals' empty p shells aren't projected on, so their neighbours' counts and shares take in part of that weight.", "These states are calculated without spin–orbit coupling, which would split In 5p.", "The remaining notes are on the crystal's structure and ground state.", "r²SCAN puts the magnetic metals Cr, Fe and Co too low in energy beside many of their compounds, so one that has been made can seem unstable, most of all where that element is among its competing phases.", "r²SCAN can give a metal moments that are too large, or that the real one lacks, and can choose the wrong order."], "structure": {"cell": {"a": 3.045, "b": 16.75, "c": 3.976}, "sites": [["Ti", "4c", 0, 0.0726, 0.25], ["Co", "4c", 0, 0.4538, 0.25], ["In", "4c", 0, 0.3027, 0.25]], "relaxed_in": "r²SCAN", "starting_structure": "a calculated one from the Alexandria database"}, "values": {"filled_shells": {"Ti 3d": {"electrons_per_atom": 2.9, "centre_eV": -2.09, "lower_mark_eV": -4.0, "upper_mark_eV": -0.5}, "Co 3d": {"electrons_per_atom": 7.9, "centre_eV": -2.16, "lower_mark_eV": -3.5, "upper_mark_eV": -0.9}, "In 5s": {"electrons_per_atom": 1.2, "centre_eV": -5.69, "lower_mark_eV": -9.3, "upper_mark_eV": -1.6}, "In 5p": {"electrons_per_atom": 2.2, "centre_eV": -3.55, "lower_mark_eV": -7.7, "upper_mark_eV": -0.7}}, "states_at_the_fermi_level_per_eV_per_atom": 0.38, "mean_states_per_eV_per_atom_in_ranges_from_the_fermi_level": {"−1.5 to 0 eV": 0.94, "−0.3 to 0 eV": 0.41, "0 to 0.3 eV": 0.42, "0 to 1.5 eV": 0.91}, "shares_at_the_fermi_level_percent": {"Ti 3d": 36, "Co 3d": 23, "In 5p": 23, "In 5s": 5, "the rest": 13}, "states_at_the_fermi_level_per_eV_per_atom_of_its_element": {"Ti 3d": 0.4, "Co 3d": 0.26, "In 5s": 0.058, "In 5p": 0.26}}, "ground_state": {"method": "r²SCAN", "program": "our DFT code", "energy_above_hull_meV_per_atom": 140, "magnetic_order": "antiferromagnetic"}, "notes_on_the_results": {"notes": ["Within 1.5 eV of the Fermi level the density of states, per eV and atom and averaged over about 0.1 eV, is highest (1.55) at the lower end of that range. Within 1.5 eV of the Fermi level it is lowest (0.38) at the Fermi level."]}, "run_times": {"this_property": ["Our DFT code, r²SCAN single point with density of states (6 atoms, 1,296 k-points, 8,228-point k-mesh for the density of states, spin-polarised): 4.1 min on 16 vCPUs (Intel Xeon)."]}}